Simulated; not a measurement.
{"material": "amorphous W₇₇Zr₁₃B₁₀", "nominal_atomic_percent": {"B": 10.0, "W": 77.0, "Zr": 13.0}, "how_its_cells_were_made": "The learned potential PET-MAD-S 1.6 cooled 6 melts of about 100 atoms (starting temperature 4500 K) at 120 K/ps, with its pressure corrected to DFT's, to 45% of their starting temperature, and then to 300 K in a few ps. VASP, in r²SCAN at one k-point, without spin, then relaxed each glass's atoms and volume at 0 K. So fast a quench leaves more disorder than a real glass has, and the composition may really crystallise or unmix.", "cell": "Number 1 of 6. One cell's values scatter about the glass's.", "atoms_in_the_cell": {"B": 10, "W": 77, "Zr": 13}, "structure": {"method": "A learned potential's quench, relaxed in r²SCAN by VASP.", "cubic_cell_side_angstrom": 11.765, "positions_angstrom": {"B": [[9.2, 5.47, 3.13], [3.88, 4.31, 7.14], [7.82, 5.58, 8.94], [6.66, 3.66, 3.71], [10.49, 11.44, 9.55], [5.01, 2.63, 10.41], [4.96, 9.02, 10.2], [9.76, 0.07, 3.48], [10.33, 10.93, 5.02], [8.03, 10.35, 8.83]], "W": [[8.9, 9.2, 0.27], [8.39, 6.55, 11.07], [0.68, 11.37, 8.87], [0.45, 7.23, 6.81], [0.99, 2.74, 4.55], [7.9, 3.61, 7.57], [1.73, 7.95, 11.74], [2.73, 7.99, 5.41], [5.84, 2.07, 2.38], [7.66, 11.52, 1.89], [6.1, 1.18, 11.65], [6.75, 1.98, 5.43], [1.15, 6.29, 9.28], [4.07, 5.87, 0.72], [0.73, 0.96, 6.37], [4.11, 8.64, 0.71], [1.83, 4.14, 2.45], [7.93, 6.37, 6.67], [7.03, 6.03, 3.69], [1.72, 8.78, 8.67], [5.39, 7.18, 6.16], [3.04, 10.09, 10.48], [3.45, 0.99, 10.51], [1.47, 11.33, 0.77], [4.67, 7.36, 3.31], [6.4, 6.98, 0.96], [5.38, 11.58, 6.48], [11.17, 3.91, 0.68], [3.21, 5.22, 5.05], [11.68, 8.95, 1.72], [7.28, 9.56, 7.02], [4.52, 11.38, 1.15], [11.62, 1.61, 2.2], [8.48, 4.15, 4.92], [9.89, 6.65, 4.81], [5.14, 9.45, 4.98], [10.77, 4.04, 6.06], [2.94, 9.8, 2.88], [2.21, 6.96, 2.63], [11.23, 1.27, 11.08], [11.38, 6.24, 2.25], [7.74, 0.75, 7.59], [1.69, 2.32, 0.07], [0.36, 8.58, 4.26], [7.89, 11.11, 4.92], [0.55, 10.04, 6.53], [10.61, 3.82, 3.24], [8.89, 7.29, 2.0], [9.55, 9.57, 3.29], [11.7, 9.97, 11.01], [0.36, 11.22, 3.59], [3.89, 7.07, 10.14], [2.83, 10.79, 5.29], [5.3, 11.71, 3.76], [0.21, 3.9, 9.98], [4.31, 9.05, 7.91], [9.84, 8.92, 6.04], [3.35, 4.1, 9.71], [5.64, 5.5, 8.1], [4.71, 4.64, 2.97], [4.07, 3.18, 0.62], [10.08, 1.46, 5.3], [1.72, 5.2, 0.04], [8.61, 11.49, 10.55], [1.77, 1.98, 8.84], [9.23, 4.11, 10.32], [6.48, 9.28, 2.48], [7.45, 2.25, 9.75], [5.74, 4.42, 5.68], [10.28, 11.32, 1.26], [3.09, 11.54, 7.83], [7.51, 8.25, 4.7], [6.37, 9.98, 11.71], [8.28, 1.91, 3.36], [3.14, 6.42, 7.7], [0.7, 5.68, 4.67], [9.95, 11.24, 7.27]], "Zr": [[8.88, 2.06, 0.61], [5.73, 11.2, 9.33], [10.35, 2.04, 8.39], [10.94, 6.81, 11.29], [6.18, 4.71, 10.64], [10.18, 5.73, 8.27], [1.43, 4.11, 7.2], [7.77, 4.42, 1.54], [5.13, 2.38, 8.06], [6.89, 7.97, 9.32], [3.57, 2.15, 5.59], [2.77, 1.19, 2.79], [10.12, 8.91, 8.95]]}}, "density": {"method": "The volume that VASP's r²SCAN gave after the learned potential's quench.", "known_error": "Against 31 measured amorphous metals it was 3% high on average, and its root-mean-square error in a change was 9%.", "g_per_cm3": 15.8}, "resistivity": {"method": "Calculated by the Kubo–Greenwood formula, in r²SCAN without spin, by our plane-wave PAW DFT code, at 500 eV on a shifted 3×3×3 mesh. The formula's delta function is broadened to a half-width of 0.1 eV at 1/e of its height. The conductivity is averaged over the axes. The structure is VASP's relaxed one, with no thermal motion, so the temperature enters only by the Fermi function. Spin–orbit coupling, localisation beyond the cell, and a real sample's impurities, voids and surfaces are left out.", "known_error": "It narrowly missed our bar on 93 measured amorphous metals with under 40% of Mn, Fe and Co. It was about 10% low on average, and the root-mean-square error of the logarithm was 26% (32% among films), against 53% for one constant. By a split made afterwards, the 71 that are based on transition metals give 21% against 28%, with 83% of clearly different pairs in the right order, where our bar is 85%. All ten that measure over 300 µΩ cm came out at 0.4 to 0.7 of that. Only one of the 93 held nitrogen, and none was a boride or phosphide of an early transition metal.", "cautions": ["Some of these results are doubtful; see the notes after them."], "at_300_k_microohm_cm": 155.0, "at_other_broadenings_microohm_cm": {"0.05 eV": 160.0, "0.2 eV": 147.0, "0.4 eV": 141.0}, "notes_on_the_results": {"cautions": ["In this cell, the program found no broadening at which the conductivity is level at 300 K.", "Among the checked alloys that were calculated at 100 to 200 µΩ cm, one constant did as well as this method (22%), so a small difference from another such alloy may not be real."]}}, "density_of_states": {"method": "Our sums over the same levels, in r²SCAN without spin, by our plane-wave PAW DFT code, each broadened by exp(−x²/s²) with s = 0.15 eV, and counting both spins.", "known_error": "It wasn't checked against measurements. A measured Sommerfeld coefficient is larger than the bare one, by the electrons' coupling to vibrations and spins.", "at_the_fermi_level_per_ev_and_atom": 0.65}, "run_times": ["r²SCAN ground state and Kubo–Greenwood sums in our DFT code (100 atoms): 402 s on 16 vCPUs (Intel Xeon)."]}